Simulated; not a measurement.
{"formula": "Rh5Zn2GeB2", "space_group": "P4/mbm", "property": "relaxed structure and formation energy", "method": {"name": "r²SCAN", "program": "dft", "known_error": "On alloys and other crystals with few anions or none in our tests, it missed measured formation enthalpies by 0.05 eV per atom and volumes by 1.5% on average. Its competing phases and elements may have used any of our builds. Put on one zero, their energies agreed within 0.13 meV per atom in nine of ten, but about one magnetic run in fifty ended in another state."}, "notes": ["A learned potential took the relaxation's first steps, and DFT finished it. No distortion of lower symmetry was looked for, except any that an order of spins or orbitals brings, so the crystal may be unstable against one.", "The hull is built from a list of measured and predicted phases of these elements, in the same method. Most of those were relaxed by a learned potential and then loosely by DFT, which in a few left the potential's cell as it was.", "In our tests the cohesive energies of 22 transition metals missed by 0.4 eV per atom on average, and a compound carries its elements' errors in proportion.", "The states at the Fermi level are averaged over about 0.1 eV.", "A label such as Rh1 counts that element's sites, in the structure's order.", "Our list of phases has no other structure of this formula, so none was compared."], "structure": {"cell": {"a": 9.288, "c": 2.863}, "sites": [["Rh", "2c", 0, 0.5, 0.5], ["Rh", "8j", 0.0779, 0.2101, 0.5], ["Zn", "4g", 0.1736, 0.6736, 0], ["Ge", "2a", 0, 0, 0], ["B", "4g", 0.3737, 0.8737, 0]], "relaxed_in": "r²SCAN", "before_relaxation": {"source": "a calculated one from the Alexandria database", "space_group": "P4/mbm", "cell": {"a": 9.393, "c": 2.882}, "sites": [["Rh", "2c", 0, 0.5, 0.5], ["Rh", "8j", 0.0779, 0.2106, 0.5], ["Zn", "4g", 0.1737, 0.6737, 0], ["Ge", "2a", 0, 0, 0], ["B", "4g", 0.3742, 0.8742, 0]]}}, "values": {"formation_energy_eV_per_atom": -0.483, "energy_above_hull_meV_per_atom": 36, "cohesive_energy_eV_per_atom": 5.12, "band_gap_eV": 0.0, "states_at_fermi_level_per_eV_per_atom": 0.21, "unenhanced_sommerfeld_coefficient_mJ_per_K2_per_mol_of_atoms": 0.51, "density_g_per_cm3": 9.94, "volume_Å3_per_atom": 12.35, "magnetic_order": "none", "dimensions_of_bonding": 3, "is_polar": false, "nearest_neighbours_Å": {"Rh–B": 2.14, "Rh–Ge": 2.53, "Zn–B": 2.63}, "neighbours": {"Rh1": "4 B at 2.19 Å, 4 Zn at 2.69 Å and 6 Rh (4 at 2.79 and 2 at 2.86 Å)", "Rh2": "2 B at 2.14 Å (84° apart), 2 Ge at 2.53 Å, 4 Zn (2 at 2.74 and 2 at 2.94 Å) and 6 Rh at 2.78 to 2.94 Å", "Zn": "3 B (1 at 2.63 and 2 at 2.82 Å), 10 Rh (2 at 2.69, 4 at 2.74 and 4 at 2.94 Å) and 2 Zn at 2.86 Å", "Ge": "8 Rh at 2.53 Å and 2 Ge at 2.86 Å", "B": "6 Rh (4 at 2.14 and 2 at 2.19 Å) and 3 Zn (1 at 2.63 and 2 at 2.82 Å)"}, "shortest_distances_of_other_pairs_Å": {"Zn–Ge": 3.43}, "lowest_mixture_of_other_formulas": [{"formula": "Rh3Zn2Ge", "space_group": "P-3m1", "share_of_atoms": 0.6, "formation_energy_eV_per_atom": -0.575, "structure_is_by_analogy": true}, {"formula": "RhB", "space_group": "P6_3/mmc", "share_of_atoms": 0.4, "formation_energy_eV_per_atom": -0.435, "structure_is_from": "the Materials Project"}], "energy_above_that_mixture_meV_per_atom": 36}, "notes_on_the_results": {"notes": ["The formation energy is relative to fcc Rh, hcp Zn, diamond Ge and α-rhombohedral B.", "No lower state came from starting with parallel spins.", "Its electrons could fill whole bands, but these overlap the next by at least 1.69 eV."]}, "run_times": {"relaxation_and_ground_state": ["The learned potential PET-MAD, first guess at the structure, which DFT may not use (20 atoms): 10 s on 4 vCPUs (Intel Xeon).", "r²SCAN single point, 4 runs (20 atoms): from 15 s (126 k-points, light settings) to 31 s (126 k-points, spin-polarised, light settings) on 4 vCPUs (Intel Xeon), summing to 96 s.", "r²SCAN single point (20 atoms, 352 k-points): 8 s on 16 vCPUs (Intel Xeon).", "r²SCAN relaxation, 2 runs (20 atoms): 14 s (352 k-points, 4 steps) and 24 s (144 k-points, 5 steps) on 16 vCPUs (Intel Xeon).", "r²SCAN single point with band energies (20 atoms, 180 k-points, bands at 120 k-points): 20 s on 16 vCPUs (Intel Xeon).", "Together these used 25 vCPU-minutes."]}}